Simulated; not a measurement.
{"formula": "LiInS2", "space_group": "Pna2_1", "property": "relaxed structure and ground state", "method": {"name": "r²SCAN+D4", "program": "dft", "in_general": "The crystal is relaxed with density functional theory in a plane-wave PAW code, using r²SCAN+D4, with spin. That is r²SCAN, a meta-GGA functional, with the D4 correction for dispersion forces. DFT starts from a learned potential's guess (PET-MAD or PET-OMat) where that lies near the starting structure, and from the starting structure too where the guess goes far. A few collinear magnetic orders are tried wherever a moment survives, and the relaxation keeps the starting symmetry unless such an order lowers it. All this is at 0 K, for perfectly ordered crystals, without zero-point energy, spin–orbit coupling or a Hubbard U. D4 adds an attraction between pairs of atoms, whose strength goes by their elements, their numbers of neighbours and their estimated charges, and a term for triples. For many elements the pairs' strength can change abruptly with the number of neighbours, which put steps of up to 40 meV per atom in the energies of their measured crystals as we scaled the cells. Such steps turned up with Be, Na, Mg, K, Ca, Cr, Mn, Fe, Co, Ni, Rb, Sr, Tc, Ru, Pd, In, Sn, Cs, Ba, Eu, Re, Os, Tl and Pb, though seldom with some of them. Smaller ones, of up to about 7 meV per atom, also turned up with some of the other elements, most often Mo and W."}, "notes": ["The dispersion term of r²SCAN+D4 can change abruptly with an atom's number of neighbours. As we scaled measured crystals' cells, this put steps of up to 8 meV per atom in the energies of some with In. We didn't check this crystal or its elements' references for such a step. One could make its cell and energy wrong."], "values": {"volume_Å3_per_atom": 22.59, "density_g_per_cm3": 3.42, "formation_energy_eV_per_atom": -1.138, "band_gap_eV": 2.79, "least_direct_gap_eV": 2.79, "magnetic_order": "none"}, "structure": {"cell": {"a": 6.907, "b": 8.056, "c": 6.496}, "sites": [["Li", "4a", 0.0852, 0.124, 0], ["In", "4a", 0.0818, 0.6257, 0.0022], ["S", "4a", 0.0815, 0.6286, 0.3831], ["S", "4a", 0.0822, 0.1223, 0.3742]], "relaxed_in": "r²SCAN+D4", "starting_structure": "a measured one from the Crystallography Open Database", "before_relaxation": {"space_group": "Pna2_1", "cell": {"a": 6.887, "b": 8.05, "c": 6.474}, "sites": [["Li", "4a", 0.0912, 0.1121, 0], ["In", "4a", 0.0805, 0.6256, 0.0119], ["S", "4a", 0.0802, 0.6296, 0.3923], ["S", "4a", 0.0842, 0.1263, 0.3862]]}}, "measured": ["Measured at an unlisted temperature: a = 6.887 Å, b = 8.050 Å and c = 6.474 Å (Doklady Akademii Nauk SSSR 280, 398, 1985; COD 1508502). The relaxed volume is 0.7% larger. In the measured cell, the relaxed fractional coordinates put every atom within 0.12 Å of its measured place."], "notes_on_the_results": {"notes": ["Relaxed LiInS₂: space group Pna2_1, 16 atoms in the primitive cell, 22.59 Å³ per atom, 3.42 g/cm³", "Neighbours: Li has 4 S (2 at 2.42, 1 at 2.43 and 1 at 2.44 Å) [LiS₄ tetrahedron]. In has 4 S (1 at 2.46 and 3 at 2.47 Å) [InS₄ tetrahedron]. S1 has 2 Li at 2.42 Å and 2 In at 2.46 and 2.47 Å. S2 has 2 Li at 2.43 and 2.44 Å and 2 In at 2.47 Å. The shortest Li–In distance is 3.97 Å, Li–Li 3.99 Å and In–In 3.99 Å.", "Formation energy: −1.138 eV per atom, from bcc Li (space group Im-3m), fcc In (space group Fm-3m, not its usual form) and orthorhombic S₈ (space group Fddd).", "Magnetism: no moments survive from a start with parallel spins.", "Band gap (r²SCAN+D4): 2.79 eV, direct, at Γ."]}, "run_times": {"this_calculation": ["r²SCAN+D4 single point, 2 runs (16 atoms): 21 s (120 k-points) and 39 s (36 k-points, spin-polarised) on 4 vCPUs.", "r²SCAN+D4 relaxation (16 atoms, 36 k-points, 5 steps): 12 s on 16 vCPUs (Intel Xeon).", "r²SCAN+D4 single point with band energies (16 atoms, 36 k-points, bands at 66 k-points): 16 s on 16 vCPUs (AMD EPYC).", "r²SCAN+D4 single point with band energies (16 atoms, 36 k-points, bands at 4 k-points): 23 s on 4 vCPUs (Intel Xeon).", "Together these used 13 vCPU-minutes."]}}